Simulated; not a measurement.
{"formula": "Y6Al2SiS14", "space_group": "P3", "property": "dielectric response", "method": {"name": "r²SCAN perturbation theory, at 0 K", "program": "dft", "known_error": "In our tests against measurements, in r²SCAN, electronic permittivities of main-group and closed-shell compounds were typically 4% too high (65 crystals), and static ones under 20 were 4% off (85, mostly measured at room temperature)."}, "notes": ["The indices and the reflectance, at normal incidence, hold well below the gap and above the vibrations, and the polarisability is by Clausius and Mossotti's relation. A single permittivity is a mean over directions, and the single index and the reflectance follow from the mean electronic permittivity. The principal indices are listed lowest first, and the birefringence is their spread.", "Tensors have x along a and y in the plane of a and b, and a Born tensor is that of the atom at its site's listed position, with a row for each direction of the field. An element's sites are numbered in the structure's order.", "The listed frequencies are harmonic, at Γ and transverse, with each degenerate set given once. Stability away from Γ wasn't calculated.", "The static permittivity is for a cell that keeps its shape, so it leaves out any part from a piezoelectric strain.", "The remaining notes are on the crystal's structure and ground state.", "The gap in r²SCAN is typically 20 to 30% too narrow, by our tests."], "caution": "Some of these results are doubtful; see the notes after them.", "structure": {"cell": {"a": 9.699, "c": 5.924}, "sites": [["Y", "3d", 0.1132, 0.2986, 0], ["Y", "3d", 0.4729, 0.4383, 0.513], ["Al", "1a", 0, 0, 0.5845], ["Al", "1b", "1/3", "2/3", 0.6898], ["Si", "1c", "2/3", "1/3", 0.0895], ["S", "1a", 0, 0, 0.2114], ["S", "1c", "2/3", "1/3", 0.7319], ["S", "3d", 0.0981, 0.5684, 0.9243], ["S", "3d", 0.1862, 0.4243, 0.4586], ["S", "3d", 0.2417, 0.146, 0.7403], ["S", "3d", 0.4373, 0.1893, 0.2344]], "relaxed_in": "r²SCAN", "starting_structure": "a calculated one from the Materials Project"}, "values": {"static_permittivity": 16.0, "electronic_permittivity": 6.34, "ionic_permittivity": 9.71, "refractive_index": 2.52, "principal_refractive_indices": [2.5, 2.527, 2.527], "birefringence": 0.027, "reflectance_below_the_gap": 0.186, "electronic_polarisability_Å3_per_formula_unit": 73.8, "static_permittivity_tensor": [[15.0, 0, 0], [0, 15.0, 0], [0, 0, 18.2]], "electronic_permittivity_tensor": [[6.38, 0, 0], [0, 6.38, 0], [0, 0, 6.25]], "born_charges_e": [{"site": "Y1", "mean": 4.02, "tensor": [[3.57, 0.1, -0.17], [0, 4.68, 0.35], [-0.17, -0.16, 3.8]]}, {"site": "Y2", "mean": 3.9, "tensor": [[4.35, -0.5, -0.6], [-0.59, 3.88, 0.05], [-0.27, -0.06, 3.48]]}, {"site": "Al1", "mean": 2.63, "tensor": [[2.49, -0.12, 0], [0.12, 2.49, 0], [0, 0, 2.93]]}, {"site": "Al2", "mean": 2.95, "tensor": [[3.06, 0.01, 0], [-0.01, 3.06, 0], [0, 0, 2.72]]}, {"site": "Si", "mean": 2.88, "tensor": [[2.61, -0.09, 0], [0.09, 2.61, 0], [0, 0, 3.41]]}, {"site": "S1", "mean": -2.31, "tensor": [[-2.17, 0.07, 0], [-0.07, -2.17, 0], [0, 0, -2.59]]}, {"site": "S2", "mean": -2.1, "tensor": [[-1.8, 0.02, 0], [-0.02, -1.8, 0], [0, 0, -2.69]]}, {"site": "S3", "mean": -2.4, "tensor": [[-2.13, 0.31, 0.01], [0.37, -2.73, 0.1], [0.12, 0.15, -2.33]]}, {"site": "S4", "mean": -2.58, "tensor": [[-2.99, 0.09, -0.17], [0.22, -2.12, -0.69], [-0.06, -0.63, -2.62]]}, {"site": "S5", "mean": -2.27, "tensor": [[-2.19, 0.07, -0.03], [-0.01, -2.78, 0.27], [0.04, 0.3, -1.83]]}, {"site": "S6", "mean": -2.03, "tensor": [[-2.01, -0.1, 0.17], [-0.1, -2.32, -0.02], [0.04, -0.22, -1.76]]}], "infrared_active_frequencies_cm-1": [63, 89, 93, 94, 103, 107, 121, 122, 130, 144, 155, 161, 162, 173, 184, 193, 195, 203, 209, 209, 217, 221, 222, 233, 242, 243, 261, 268, 275, 278, 280, 286, 294, 299, 299, 313, 319, 347, 367, 401, 445, 497, 523, 539], "permittivity_that_each_adds": [0.27, 0.01, 1.13, 0.04, 0.28, 0.12, 0.45, 0.06, 0.1, 0.52, 1.02, 0.0, 0.17, 1.08, 0.11, 0.04, 0.0, 1.71, 0.0, 0.01, 0.02, 0.02, 0.01, 0.03, 0.05, 0.0, 0.1, 0.08, 0.92, 0.0, 0.08, 0.33, 0.02, 0.09, 0.17, 0.01, 0.04, 0.23, 0.0, 0.01, 0.16, 0.08, 0.08, 0.06], "other_optical_frequencies_cm-1": [], "highest_polar_longitudinal_frequency_cm-1": 551}, "ground_state": {"method": "r²SCAN", "program": "dft", "energy_above_hull_meV_per_atom": 5, "magnetic_order": "none"}, "notes_on_the_results": {"notes": ["The k-mesh may be coarse for the vibrations. It wasn't refined further, since a small error in their forces would change the static permittivity by under 4%.", "Of the 9.71 that the ions add to the mean permittivity, 1.71 comes from the vibration at 203 cm⁻¹ (kinetic energy 73% S and 25% Y), 1.13 from that at 93 cm⁻¹ (62% Y and 33% S) and 1.08 from that at 173 cm⁻¹ (48% S and 44% Y). The lowest vibration that adds 0.1 or more is at 63 cm⁻¹ (77% Y and 23% S), and adds 0.27. The polar vibrations' mean frequency, weighted by what each adds and taken over inverse squares, is 144 cm⁻¹.", "The lowest optical vibration's kinetic energy is 77% Y and 23% S, and the highest one's 63% Si and 37% S."]}, "run_times": {"this_property": ["r²SCAN DFPT Γ-point phonons, permittivity and Born charges with their ground state (23 atoms, 24 k-points, further k-points of its own for the field's response): 58 s on 16 vCPUs (AMD EPYC)."]}}